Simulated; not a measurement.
{"formula": "CeInSn2Br8", "space_group": "P2/m", "property": "effective masses", "method": {"name": "r²SCAN+U without spin–orbit coupling or phonons, as the bare bands' conductivity masses, averaged over each edge's carriers at 300 K", "program": "The DFT code and BoltzTraP2 26.3.1", "known_error": "We have no test on magnets or on bands as narrow as its electrons', whose masses depend strongly on the functional and the U, and whose real carriers often hop as small polarons."}, "notes": ["A carrier's mass is the harmonic mean over directions.", "The distance to the next band is the least at one k-point, among the states within 0.1 eV of the edge.", "A density-of-states mass is that of one band with both spins which would hold as many carriers.", "Spin–orbit coupling on its heavy atoms can change the masses markedly.", "The moments are held in their order, which a real crystal may have lost at 300 K. Another order, even of nearly the same energy, can halve or double a heavy mass.", "Values are capped at 50 mₑ. A heavier mass is only rough, and the interpolation's noise can make it far too light.", "These masses can depend strongly on the U, and with the same U two codes differed by a quarter in one of our tests. Real carriers in such a crystal may hop as small polarons, which are left out.", "Coordinates of k are in the reciprocal axes of the conventional cell.", "The remaining notes are on the crystal's structure and ground state.", "In our tests on UO₂, CeO₂ and CeF₃, the gap in r²SCAN+U was about 1 to 3 eV too narrow (against the measured gaps in Chen and Kaltsoyannis, J. Phys. Chem. C 126, 11426, 2022; Lukens et al., Chemical Science, 2023; and Itoh et al., Journal of Luminescence, 2009).", "r²SCAN+U can choose the wrong magnetic order, or give one to a crystal that really has none."], "caution": "Some of these results are doubtful; see the notes after them.", "structure": {"cell": {"a": 6.874, "b": 9.069, "c": 7.213, "beta": 91.01}, "sites": [["Ce", "1a", 0, 0, 0], ["In", "1b", 0, 0.5, 0], ["Sn", "2l", 0.5, 0.2563, 0.5], ["Br", "2m", 0.2422, 0, 0.6678], ["Br", "2n", 0.2719, 0.5, 0.635], ["Br", "4o", 0.2519, 0.2299, 0.1572]], "relaxed_in": "r²SCAN+U (U = 1 eV on Ce)", "starting_structure": "a calculated one from the Alexandria database"}, "values": {"electron_mass_mₑ": 20, "electron_masses_by_direction_mₑ": {"along [101]": 7.9, "at 4° from [10−1]": 45, "along b": "over 50"}, "electron_density_of_states_mass_mₑ": 10, "effective_density_of_conduction_states_at_300_K_per_cm3": 7.9e+20, "conduction_bottom_at": "zone-boundary point k = (0.5, 0.5, −0.5)", "distance_to_the_next_conduction_band_of_its_spin_eV": 0.0, "distance_to_the_conduction_bottom_of_the_other_spin_eV": 0.47, "hole_mass_mₑ": 0.88, "hole_masses_by_direction_mₑ": {"along b": 0.53, "at 3° from [101]": 0.81, "at 6° from [10−1]": 3.3}, "hole_density_of_states_mass_mₑ": 1.3, "effective_density_of_valence_states_at_300_K_per_cm3": 3.9e+19, "valence_top_at": "zone-boundary point k = (0, 0.5, 0)", "distance_to_the_next_valence_band_of_its_spin_eV": 0.33, "distance_to_the_valence_top_of_the_other_spin_eV": 0.0}, "ground_state": {"method": "r²SCAN+U", "program": "dft", "energy_above_hull_meV_per_atom": 55, "magnetic_order": "ferromagnetic", "kind_of_order_is_decided_in_this_method": false}, "notes_on_the_results": {"notes": ["Electrons, whose edge lies at the zone-boundary point k = (0.5, 0.5, −0.5): 7.94 mₑ along [101], 44.8 at 4° from [10−1] and 200 along b, with a harmonic mean of 19.6. Their density-of-states mass, that of one band with both spins which would hold as many carriers as all their valleys do, is 9.96 mₑ. At the edge's own wavevector, the next band of its spin lies 0.06 eV higher. Among the states within 0.1 eV of the edge, that vertical distance falls to zero. The other spin's edge lies about 0.47 eV higher.", "HSE06 puts the conduction bottom at Γ, so the electrons' masses may differ from these.", "The conduction band may be cerium's 4f, which r²SCAN misplaces.", "The remaining notes are on the crystal's structure and ground state.", "The magnetic order is undecided, since the lowest states are too close to rank with confidence."]}, "run_times": {"this_property": ["r²SCAN+U single point with band energies, 7 runs (12 atoms, 96 k-points, spin-polarised): from 32 s (bands at 40 k-points) to 3.2 min (bands at 320 k-points) on 16 vCPUs, summing to 11 min.", "BoltzTraP2, band interpolation and Boltzmann transport (12 atoms, 8 bands, 531 irreducible k-points): 13 s on 4 vCPUs (AMD EPYC).", "Together these used 2.9 vCPU-hours."]}}